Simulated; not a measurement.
{"title": "A matched pair for the selective deposition of Mo: MoO₂Cl₂, with SiMe₃(NMe₂) as the inhibitor, on Mo(110) and on SnO₂", "precursor": "MoO₂Cl₂ [dichlorodioxomolybdenum]", "inhibitor": "SiMe₃(NMe₂) [(dimethylamino)trimethylsilane]", "co-reactant": "H₂ [hydrogen]", "series": ["Selective deposition: MoO₂Cl₂ [dichlorodioxomolybdenum], after SiMe₃(NMe₂) [(dimethylamino)trimethylsilane], on two surfaces. The first is bare Mo(110), and the second is each member in turn"], "method": "Plane-wave PAW DFT, on periodic slabs. Learned potentials quenched any glass and proposed the poses and paths, and r²SCAN+rVV10 refined the lowest, so it gives the structures, bond lengths and charges. The other functionals' energies are single points on those structures, with hybrids only where the slab has a gap. A lower pose or path may exist, and only a few sorts of first reaction were searched. On a layer those were up to three sorts at what is left of the surface, and one attack on the inhibitor.", "known_errors": "Such calculations failed our test of whether they predict a measured selectivity. A kinetic rule, which we fixed beforehand, turned their energies into a call of growth on one surface, on the other, or with no selectivity. It was right for 22 of 50 published cases (44%), where always saying “no selectivity” is right for 25. Of the 25 selective cases it got 6 and had 3 backwards, and it called 9 of the other 25 selective. Where all the functionals agreed it was right for 19 of 38. On 24 further cases it got 11, as does that same guess. This tests the slabs, the energies and that rule together, and says nothing of any one energy's accuracy. The simpler comparisons of rates that are given here weren't tested themselves, and neither they nor the methods' agreement should be read as a forecast of whether or where a film grows. Each surface is one small, ideal patch, which is taken to stay as it is. A rate is that of the most reactive site that was found, however scarce, so a face with few such sites can seem as reactive as one with many. Steps, grain boundaries, dirt, later reactions, the precursor's decomposition in the gas and the growth of nuclei are left out, so a ratio of first steps' rates isn't a film's selectivity. This method's transition states missed our check against measurements: r²SCAN+rVV10 put 18 of 19, mostly of small molecules on silicon and metals, lower against the gas than experiments do, and was off by 0.38 eV on average (76% of their mean size, or 3.7 decades in a rate at 250 °C), and rev-vdW-DF2 by 0.30 eV (59%). A second check judged r²SCAN+rVV10's mean errors by pass marks that we fixed beforehand. Its measurements are mostly of small molecules, and its desorptions mostly of weakly bound ones, near 200 K. The 55 free-energy barriers to desorption from metals were 22% off, mostly too high, which passes, but is no better than guessing one value for all (rev-vdW-DF2 was 30% off, mostly too low, and misses). Without Au and Ag r²SCAN+rVV10's error is 32%, which would miss. The 31 on bare oxides and graphite were 18% off, which passes (rev-vdW-DF2 was 29% off, and misses). The 20 prefactors of desorption were 1.5 decades off, mostly too high, which only just passes, but is no better than guessing one value for all. The 16 free-energy barriers to a first reaction on metals were 26% off, mostly too low, which misses (rev-vdW-DF2 was 26% off, mostly too low, and misses). The 14 free-energy barriers to a layer's decomposition on metals were 51% off, mostly too high, which misses, and is no better than guessing one value for all (rev-vdW-DF2 was 50% off, and misses). The worst was four times too high, in a perfect layer that left its fragments no free site, and 3 more layers gave no value. The 10 chances that a precursor reacts at a collision were 4.2 decades off, too high in 8, which misses, and is no better than guessing one value for all (rev-vdW-DF2 was 4.0 decades off, too high in 8, and misses). About half of those references are our estimates from the dose that saturates a face, whereas the calculation is for its best site. The 12 chances that H₂ or CH₄ reacts at a collision with a metal were 1.6 decades off, too high in 12, which passes (rev-vdW-DF2 was 1.0 decades off, too high in 10, and passes). The 43 full layers' densities were 27% off, which misses. On metals the outcome was right for 42 of 43 molecules that react on heating, and 18 of 27 that leave whole, which misses. Another 5 of its slowest cases hadn't ended. No rate was checked for a precursor of Mo, Ru or Hf, on a native oxide, or for any precursor on a layer.", "definitions": "Energies are electronic ones, in eV, with no zero-point term. A binding energy, a top and a reaction energy count from the surface and the molecule apart, and are negative where they lie lower. A reaction's top is its highest saddle, or what stands in for one, and its products may lie higher still. Its barrier is that top above the whole molecule's bound state, as it's given. No barrier was searched between that state and the gas or a path's start, so the desorption barrier is taken as the binding's size. A reaction's values are those of the site where its path was followed, and its product may lie lower at another. A table of the fastest reaction's rates takes each method's own fastest at each temperature. But on a layer each reaction's way in from the gas was followed too, and gives the top where it's the harder step. A layer's loss counts from the intact layer, with any co-reactant apart. It's that of one of the better-held molecules, so a weaker one may go sooner, and the last ones later. A method that has no value for it is given r²SCAN+rVV10's in the fates. Those and the uptakes are a freshly dosed layer's, before any co-reactant. A star marks what is bound to the surface, and ·H a molecule or ligand that has taken up a hydrogen.", "rates": {"about": "Rates are by transition-state theory, from each named method's energies on r²SCAN+rVV10's structures, with a value for each temperature. The spread is the range of the methods' logarithms. rev-vdW-DF2 and optB88-vdW are close kin, so their agreement shows little. Gases are ideal, with their translation, rigid rotation, symmetry number and spin. Calculated vibrations are r²SCAN+rVV10's harmonic ones, of the whole molecule and of the surface's light atoms that it engages. A small imaginary one counts as real, and any under 50 cm⁻¹ is raised to that. Vibrations from the clean face are r²SCAN+rVV10's harmonic ones for the same sort of state without the inhibitor, so they leave out any entropy that crowding takes. Estimated vibrations come from a rule of ours, which turns a gas's rigid motions into soft vibrations and is fitted to calculated ones, so their prefactors are only typical ones. On 919 calculated states, most of them outside that fit, it misses the free energy's thermal part by 12% on average (about 13-fold in a rate at 280 °C), and by far more with bulky ligands, so it's shifted to match a like calculated state where there is one. Every site is taken to cover 0.2 nm², to match the calculated one, to ignore its neighbours and to trap each molecule that strikes it while it's empty. Desorption follows from that by detailed balance. “At once” marks a constant over kT/h, about 10¹³ s⁻¹, where this theory fails and no spread is given. A reaction's rate is how fast an unreacted site is converted for good, if that were its only reaction. A product can fall back until its by-product leaves, or until a further step uses it up, which is assumed to take a second. Only the time that a site spends unreacted is counted, so a rate can exceed that step's. A reaction with no barrier, whose product lies below the bound molecule, is taken straight from the gas, with no wait as that molecule, so its rate is an upper limit. A layer's group that leaves as a molecule counts as lost only once it's in the gas. An H atom that splits off an arriving molecule on a metal is assumed not to return. The rate includes the wait for a molecule, so it can't exceed the collisions, and methods that all reach that limit may still differ on the barrier. Tunnelling, other conformers and a weakly bound molecule's free gliding are left out, so the spread isn't the whole error. These are single steps on an ideal face, and not rates of growth.", "celsius": [250, 400, 550], "pressures_Pa": {"inhibitor": 100, "co-reactant": 100}}, "surfaces": {"Mo(110)": {"is": "bare Mo(110)", "work_function_eV": {"r²SCAN+rVV10": 4.74}}, "SnO₂": {"is": "hydroxylated rutile SnO₂(110), with 4.7 terminal OH and 4.7 bridging OH per nm²", "note": "Binding on this face changes with the number of layers. On the bare slab, split water is bound about 0.1 eV (6%) more weakly than with five or six.", "slab's_band_edges_from_the_vacuum_eV": {"r²SCAN+rVV10": {"highest_filled": -7.49, "lowest_empty": -5.2}, "HSE06-D3(BJ)": {"highest_filled": -8.39, "lowest_empty": -5.0}}}}, "precursor_on_the_clean_surfaces": {"Mo(110)": {"cell": "1.12 nm², 64 atoms before the gas, 3×3 k-points and 540 eV", "doubts": ["Some of these results are doubtful; see the notes after them."], "whole_molecule": {"held_by": "4 bonds between its Mo and the face's Mo, 4 bonds between its O and the face's Mo and 5 bonds between its Cl and the face's Mo", "shortest_distances_Å": {"its Mo to the face's Mo": 2.39, "its O to the face's Mo": 1.91, "its Cl to the face's Mo": 2.51}, "its_most_stretched_bond": "Mo–Cl, by 27%", "bader_charge_of_the_bound_molecule_e": -2.42, "binding_energy_eV": {"r²SCAN+rVV10": -5.06, "rev-vdW-DF2": -4.54, "optB88-vdW": -4.52, "spread": "0.54 eV (11%)"}, "vibrations": "calculated", "desorption": {"log10_prefactor_per_second_at_400_C": 17.6, "log10_rate_constant_per_second": {"r²SCAN+rVV10": [-30.1, -19.5, -12.7], "rev-vdW-DF2": [-25.1, -15.5, -9.5], "optB88-vdW": [-24.9, -15.4, -9.4], "spread": [5.2, 4.1, 3.3]}}}, "fastest_reaction_by_r²SCAN+rVV10_at_400_C": {"equation": "MoO₂Cl₂ → MoO₂Cl* + Cl*", "doubts": ["Some of these results are doubtful; see the notes after them."], "sort": "scission of its Mo–Cl bond", "bader_charge_of_the_gas's_atoms_at_its_end_e": -2.71, "vibrations": "calculated", "notes_on_the_results": {"doubts": ["No barrier was found on the path to its product, so its rate is an upper limit.", "Its reaction energy is that of a lower form of the product, to which no way was calculated."]}}, "other_reactions": [{"equation": "MoO₂Cl₂ → MoOCl* + O* + Cl*, in which further bonds part too", "doubts": ["Some of these results are doubtful; see the notes after them."], "notes_on_the_results": {"doubts": ["Another proposed path, which might be lower, came to nothing in DFT.", "One of its bonds parts where no saddle was located, so its saddle is that of another stage.", "Bonds other than its own changed too, and the energies include that."]}}], "notes_on_the_results": {"doubts": ["The bound molecule has a bond far longer than in the gas (Mo–Cl, by 27%), so it's only loosely called whole.", "The single point of the bound molecule has a force of 0.18 eV/Å, where the run that made its structure had 0.02. That run had no spin, and the single point has moments."]}}, "SnO₂": {"cell": "1.29 nm², 180 atoms before the gas, 1×1 k-points and 540 eV", "whole_molecule": {"held_by": "2 bonds between its Mo and the face's O, 1 hydrogen bond between its O and the face's H and 1 hydrogen bond between its Cl and the face's H", "shortest_distances_Å": {"its Mo to the face's O": 2.19, "its O to the face's H": 1.54, "its Cl to the face's H": 2.38}, "its_most_stretched_bond": "Mo–Cl, by 6%", "bader_charge_of_the_bound_molecule_e": -0.12, "binding_energy_eV": {"r²SCAN+rVV10": -1.04, "rev-vdW-DF2": -0.68, "optB88-vdW": -0.87, "HSE06-D3(BJ)": -1.14, "ωB97M-V": -1.08, "spread": "0.46 eV (44%)"}, "vibrations": "calculated", "desorption": {"log10_prefactor_per_second_at_400_C": 17.4, "log10_rate_constant_per_second": {"r²SCAN+rVV10": [8.6, 10.6, 11.8], "rev-vdW-DF2": [12.1, "at once", "at once"], "optB88-vdW": [10.2, 11.9, 12.8], "HSE06-D3(BJ)": [7.6, 9.8, 11.1], "ωB97M-V": [8.2, 10.2, 11.5], "spread": [4.5, null, null]}}}, "fastest_reaction_by_r²SCAN+rVV10_at_400_C": {"equation": "O–H* + MoO₂Cl₂ → O–MoO₂Cl* + HCl", "sort": "exchange of its Cl with the face's O–H", "lengths_at_its_top_Å": {"O–H, parting": 1.4, "H–Cl, forming": 1.44, "Mo–O, forming": 1.95}, "reaction_energy_with_the_by_product_in_the_gas_eV": {"r²SCAN+rVV10": -0.32, "rev-vdW-DF2": -0.11, "optB88-vdW": -0.24, "HSE06-D3(BJ)": -0.5, "ωB97M-V": -0.42, "spread": "0.39 eV (122%)"}, "desorption_barrier_of_the_by_product_eV": {"r²SCAN+rVV10": 0.29, "rev-vdW-DF2": 0.18, "optB88-vdW": 0.25, "HSE06-D3(BJ)": 0.24, "ωB97M-V": 0.22, "spread": "0.11 eV (38%)"}, "vibrations": "calculated", "log10_prefactor_per_second_at_400_C": 13.4}, "other_reactions": [{"equation": "O–H* + MoO₂Cl₂ → O–MoOCl₂(OH)*", "doubts": ["Some of these results are doubtful; see the notes after them."], "r²SCAN+rVV10": {"reaction_energy_eV": -1.16}, "notes_on_the_results": {"doubts": ["At 400 °C its product mostly falls back.", "Its top is that of an earlier step, on the one way that DFT traced back from its path's start, and another way might be lower.", "Its reaction energy is that of a lower form of the product, to which no way was calculated."]}}, {"equation": "MoO₂Cl₂ → MoO₂Cl₂*, with new covalent bonds", "no_result": "DFT followed it, but its top, its product or its rate was unsound, so its values are left out. As calculated it wasn't clearly faster than those that are given, though it might be."}]}}, "inhibitor_on_the_clean_surfaces": {"Mo(110)": {"cell": "1.12 nm², 64 atoms before the gas, 3×3 k-points and 510 eV", "whole_molecule": {"held_by": "1 bond between its N and the face's Mo", "shortest_distances_Å": {"its N to the face's Mo": 2.45}, "its_most_stretched_bond": "Si–N, by 5%", "bader_charge_of_the_bound_molecule_e": -0.12, "binding_energy_eV": {"r²SCAN+rVV10": -1.33, "rev-vdW-DF2": -1.1, "optB88-vdW": -1.15, "spread": "0.23 eV (17%)"}, "vibrations": "calculated", "desorption": {"log10_prefactor_per_second_at_400_C": 18.3, "log10_rate_constant_per_second": {"r²SCAN+rVV10": [6.1, 8.9, 10.6], "rev-vdW-DF2": [8.4, 10.6, 12.0], "optB88-vdW": [7.9, 10.3, 11.7], "spread": [1.7, 1.4]}}}, "fastest_reaction_by_r²SCAN+rVV10_at_400_C": {"equation": "SiMe₃(NMe₂) → C₅H₁₄NSi* + H*, by C–H scission", "doubts": ["Some of these results are doubtful; see the notes after them."], "sort": "scission of one of its C–H bonds", "lengths_at_its_top_Å": {"C–H, parting": 1.43}, "bader_charge_of_the_gas's_atoms_at_its_end_e": -1.11, "vibrations": "calculated", "log10_prefactor_per_second_at_400_C": 12.0, "notes_on_the_results": {"doubts": ["By r²SCAN+rVV10 at 400 °C its H could return within a second, so its rate holds only if that H is carried off.", "Its reaction energy is that of a lower form of the product, to which no way was calculated."]}}, "other_reactions": [{"equation": "SiMe₃(NMe₂) → SiC₄H₁₂N* + CH₃*", "doubts": ["Some of these results are doubtful; see the notes after them."], "notes_on_the_results": {"doubts": ["At 400 °C its product mostly falls back.", "Its reaction energy is that of a lower form of the product, to which no way was calculated."]}}, {"equation": "SiMe₃(NMe₂) → SiMe₃* + NMe₂*", "doubts": ["Some of these results are doubtful; see the notes after them."], "notes_on_the_results": {"doubts": ["No path was found.", "On its path the molecule comes near its periodic image, so the values include that contact."]}}]}, "SnO₂": {"cell": "1.29 nm², 180 atoms before the gas, 1×1 k-points and 540 eV", "whole_molecule": {"held_by": "1 hydrogen bond between its N and the face's H", "shortest_distances_Å": {"its N to the face's H": 1.76}, "bader_charge_of_the_bound_molecule_e": 0.07, "binding_energy_eV": {"r²SCAN+rVV10": -0.79, "rev-vdW-DF2": -0.72, "optB88-vdW": -0.92, "HSE06-D3(BJ)": -0.82, "spread": "0.20 eV (25%)"}, "vibrations": "calculated", "desorption": {"log10_prefactor_per_second_at_400_C": 17.5, "log10_rate_constant_per_second": {"r²SCAN+rVV10": [11.1, 12.6, "at once"], "rev-vdW-DF2": [11.8, 13.1, "at once"], "optB88-vdW": [9.8, 11.6, 12.6], "HSE06-D3(BJ)": [10.8, 12.3, 13.2], "spread": [2.0, 1.5, null]}}}, "fastest_reaction_by_r²SCAN+rVV10_at_400_C": {"equation": "O–H* + SiMe₃(NMe₂) → O–SiMe₃* + HNMe₂", "doubts": ["Some of these results are doubtful; see the notes after them."], "sort": "exchange of its NMe₂ with the face's O–H", "lengths_at_its_top_Å": {"O–H, parting": 1.86, "H–N, forming": 1.02, "Si–O, forming": 1.82}, "reaction_energy_with_the_by_product_in_the_gas_eV": {"r²SCAN+rVV10": -0.8, "rev-vdW-DF2": -0.69, "optB88-vdW": -0.83, "HSE06-D3(BJ)": -0.89, "spread": "0.20 eV (25%)"}, "desorption_barrier_of_the_by_product_eV": {"r²SCAN+rVV10": 0.41, "rev-vdW-DF2": 0.38, "optB88-vdW": 0.52, "HSE06-D3(BJ)": 0.4, "spread": "0.14 eV (34%)"}, "vibrations": "calculated", "log10_prefactor_per_second_at_400_C": 11.3, "notes_on_the_results": {"doubts": ["Another proposed path, which might be lower, came to nothing in DFT."]}}, "other_reactions": [{"equation": "SiMe₃(NMe₂) → SiC₅H₁₅N(H)*, with what it took from the face in brackets", "r²SCAN+rVV10": {"reaction_energy_eV": -1.0}, "notes_on_the_results": {"doubts": ["No barrier was found.", "At 400 °C its product mostly falls back."]}}]}}, "inhibitor_layers": {"Mo(110)": {"form": "a layer of SiC₅H₁₄N from SiMe₃(NMe₂), held by C–Mo and N–Mo bonds (SiMe₃(NMe₂) → SiC₅H₁₄N* + ½ H₂)", "molecules_in_the_cell": 3, "molecules_per_nm2": 2.0, "height_Å": 5.5, "bonds_to_the_face": {"C–Mo": {"mean_Å": 2.36}, "N–Mo": {"for_each_molecule": 1.0, "mean_Å": 2.44}}, "share_of_the_face_hidden_from_above": 0.82, "widest_opening_from_above_Å": 1.9, "widest_opening_with_one_missing_Å": 7.2, "energy_of_adding_the_first_eV": {"r²SCAN+rVV10": -1.64, "rev-vdW-DF2": -1.46, "optB88-vdW": -1.42, "spread": "0.22 eV (13%)"}, "loss_by_heat": {"equation": "C₅H₁₄NSi* → CH₂* + C₄H₁₂NSi*", "doubts": ["Only the scission of one of each molecule's Si–C bonds was searched. Its other bonds may part far sooner.", "Some of these results are doubtful; see the notes after them."], "vibrations": "calculated and estimated", "log10_rate_of_crossing_its_top_per_molecule_per_second": {"r²SCAN+rVV10": [10.1, 10.6, 11.0], "rev-vdW-DF2": [10.3, 10.8, 11.1], "optB88-vdW": [9.4, 10.1, 10.5], "spread": [0.9, 0.7, 0.6]}, "notes_on_the_results": {"doubts": ["By r²SCAN+rVV10 at 400 °C its product mostly falls back, so its rate of crossing is an upper limit on its decomposing by this path.", "In C₅H₁₄NSi* → CH₂* + C₄H₁₂NSi* nothing was followed to the gas. Its products lie where the path ended, which may be far above their lowest places. So the molecule may decompose nearly as fast as it crosses that top."]}}, "loss_by_H₂": {"equation": "C₅H₁₄NSi* + H₂ → SiMe₃(NMe₂) + H*", "doubts": ["Some of these results are doubtful; see the notes after them."], "reaction_energy_with_the_by_product_in_the_gas_eV": {"r²SCAN+rVV10": 0.46, "rev-vdW-DF2": 0.46, "optB88-vdW": 0.58, "spread": "0.12 eV (26%)"}, "vibrations": "calculated", "notes_on_the_results": {"doubts": ["Its path passes through a minimum at -1.47 eV in r²SCAN+rVV10, and its rate includes the wait there, with another state's vibrations standing in for that minimum's.", "This is of H₂'s binding. The bound molecule has a bond far longer than in the gas (H–H, by 25%), so it's only loosely called whole.", "The layer is crowded, in that its weakest molecule gains 0.4 eV less than a lone one in r²SCAN+rVV10. Any one molecule's loss can relieve that, so a fast loss may only thin the layer."]}}}, "SnO₂": {"form": "a layer of SiC₃H₉ from SiMe₃(NMe₂), held by Si–O bonds, in place of some of the face's H (SiMe₃(NMe₂) + H* → SiC₃H₉* + C₂H₇N)", "molecules_in_the_cell": 3, "height_Å": 3.5, "bonds_to_the_face": {"Si–O": {"for_each_molecule": 1.0, "mean_Å": 1.66}}, "share_of_the_face_hidden_from_above": 0.76, "widest_opening_from_above_Å": 1.6, "widest_opening_with_one_missing_Å": 6.4, "face's_protons_left_in_the_cell": {"O–H": 9}, "energy_of_adding_the_first_eV": {"r²SCAN+rVV10": -0.8, "rev-vdW-DF2": -0.68, "optB88-vdW": -0.83, "HSE06-D3(BJ)": -0.89, "ωB97M-V": -0.83, "spread": "0.21 eV (26%)"}, "loss_by_heat": {"equation": "C₃H₉OSi* + H* → C₃H₁₀OSi", "reaction_energy_with_the_by_product_in_the_gas_eV": {"r²SCAN+rVV10": 2.5, "rev-vdW-DF2": 2.2, "optB88-vdW": 2.47, "HSE06-D3(BJ)": 2.55, "ωB97M-V": 2.59, "spread": "0.39 eV (16%)"}, "vibrations": "calculated", "log10_rate_per_molecule_per_second": {"r²SCAN+rVV10": [-4.3, 0.8, 4.0], "rev-vdW-DF2": [-1.5, 3.0, 5.8], "optB88-vdW": [-4.0, 1.0, 4.2], "HSE06-D3(BJ)": [-4.8, 0.4, 3.7], "ωB97M-V": [-5.2, 0.1, 3.4], "spread": [3.7, 2.9, 2.4]}, "notes_on_the_results": {"doubts": ["Its energy rises all the way to its products, with no transition state."]}}, "notes_on_the_results": {"doubts": ["By r²SCAN+rVV10 this form wouldn't be taken up in 100 s at 100 Pa and then stay for a second, between 100 and 300 °C, so the layer may not form."]}}}, "precursor_on_a_full_layer": {"SnO₂": {"note": "These take the layer as given, though r²SCAN+rVV10 doesn't show it to stay at 250 or 400 or 550 °C.", "cell": "1.29 nm², with 216 atoms in the slab and its layer, 1×1 k-points and a cutoff of 540 eV", "not_searched": ["The clean face's reaction MoO₂Cl₂ → MoO₂Cl₂*, with new covalent bonds wasn't searched here.", "The clean face's reaction O–H* + MoO₂Cl₂ → O–MoOCl₂(OH)* wasn't searched here."], "whole_molecule": {"held_by": "no bond or hydrogen bond, going by distances", "shortest_distances_Å": {"its Mo to an inhibitor's H": 2.99}, "height_of_its_Mo_above_the_undisturbed_layer's_highest_heavy_atom_Å": 1.6, "bader_charge_of_the_bound_molecule_e": -0.02, "binding_energy_eV": {"r²SCAN+rVV10": -0.38, "rev-vdW-DF2": -0.21, "optB88-vdW": -0.41, "HSE06-D3(BJ)": -0.47, "spread": "0.26 eV (68%)"}, "vibrations": "estimated", "desorption": {"log10_rate_constant_per_second": {"r²SCAN+rVV10": ["at once", "at once", "at once"], "rev-vdW-DF2": ["at once", "at once", "at once"], "optB88-vdW": ["at once", "at once", "at once"], "HSE06-D3(BJ)": ["at once", "at once", "at once"]}}}, "other_reactions": [{"equation": "O–[C₃H₉Si]* + MoO₂Cl₂ → O–MoO₂Cl* + [C₃H₉Si]Cl, where the inhibitor's group is in square brackets", "doubts": ["Some of these results are doubtful; see the notes after them."], "r²SCAN+rVV10": {"reaction_energy_with_the_by_product_in_the_gas_eV": -0.07}, "notes_on_the_results": {"doubts": ["Its saddle wasn't followed down to the reactants and the products."]}}]}}, "precursor_on_a_layer_with_one_molecule_missing": {"Mo(110)": {"note": "These take the layer as given, though r²SCAN+rVV10 doesn't show it to stay at 250 or 400 or 550 °C.", "cell": "1.54 nm², with 130 atoms in the slab and its layer, 2×2 k-points and a cutoff of 540 eV", "not_searched": ["No further reaction was searched, since in the learned potential the precursor reacts freely with the face itself."], "whole_molecule": {"held_by": "bonding of its Mo to the face's Mo, bonding of its O to the face's Mo and bonding of its Cl to the face's Mo", "shortest_distances_Å": {"its Mo to the face's Mo": 2.47}, "height_of_its_Mo_above_the_undisturbed_layer's_highest_heavy_atom_Å": -2.9, "bader_charge_of_the_bound_molecule_e": -2.63, "binding_energy_eV": {"r²SCAN+rVV10": -5.57, "rev-vdW-DF2": -5.04, "optB88-vdW": -5.07, "spread": "0.53 eV (10%)"}, "vibrations": "estimated", "desorption": {"log10_prefactor_per_second_at_400_C": 18.2, "log10_rate_constant_per_second": {"r²SCAN+rVV10": [-34.4, -22.7, -15.3], "rev-vdW-DF2": [-29.3, -18.7, -12.0], "optB88-vdW": [-29.6, -18.9, -12.2], "spread": [5.1, 4.0, 3.3]}}}, "fastest_reaction_by_r²SCAN+rVV10_at_400_C": {"equation": "MoO₂Cl₂ → MoO₂Cl* + Cl*", "doubts": ["Some of these results are doubtful; see the notes after them."], "sort": "scission of its Mo–Cl bond", "vibrations": "from the clean face and estimated", "notes_on_the_results": {"doubts": ["No barrier was found on the path to its product. By r²SCAN+rVV10 at 400 °C its product mostly falls back, so its rate rests on the assumed further step, and would be higher if that is quicker, as when its parts move apart on the metal or one of them desorbs.", "That nothing hinders its way from the gas is the learned potential's finding alone."]}}}, "SnO₂": {"note": "These take the layer as given, though r²SCAN+rVV10 doesn't show it to stay at 250 or 400 or 550 °C.", "cell": "1.29 nm², with 204 atoms in the slab and its layer, 1×1 k-points and a cutoff of 540 eV", "doubts": ["Some of these results are doubtful; see the notes after them."], "not_searched": ["The clean face's reaction MoO₂Cl₂ → MoO₂Cl₂*, with new covalent bonds wasn't searched here.", "The clean face's reaction O–H* + MoO₂Cl₂ → O–MoOCl₂(OH)* wasn't searched here."], "whole_molecule": {"held_by": "bonding of its Mo to the face's O, hydrogen bonding of its O to the face's H and hydrogen bonding of its Cl to the face's H", "shortest_distances_Å": {"its O to the face's H": 1.69, "its Mo to the face's O": 2.21}, "height_of_its_Mo_above_the_undisturbed_layer's_highest_heavy_atom_Å": -0.8, "bader_charge_of_the_bound_molecule_e": -0.15, "binding_energy_eV": {"r²SCAN+rVV10": -0.99, "rev-vdW-DF2": -0.58, "optB88-vdW": -0.84, "HSE06-D3(BJ)": -1.13, "spread": "0.55 eV (56%)"}, "vibrations": "estimated", "desorption": {"log10_prefactor_per_second_at_400_C": 17.4, "log10_rate_constant_per_second": {"r²SCAN+rVV10": [8.1, 10.2, 11.5], "rev-vdW-DF2": [12.0, "at once", "at once"], "optB88-vdW": [9.5, 11.3, 12.4], "HSE06-D3(BJ)": [6.8, 9.2, 10.7], "spread": [5.2, null, null]}}}, "fastest_reaction_by_r²SCAN+rVV10_at_400_C": {"equation": "O–H* + MoO₂Cl₂ → O–MoO₂Cl* + HCl", "sort": "exchange of its Cl with the face's O–H", "lengths_at_its_top_Å": {"O–H, parting": 1.42, "H–Cl, forming": 1.43, "Mo–O, forming": 1.95}, "reaction_energy_with_the_by_product_in_the_gas_eV": {"r²SCAN+rVV10": -0.24, "rev-vdW-DF2": 0.02, "optB88-vdW": -0.15, "HSE06-D3(BJ)": -0.41, "spread": "0.43 eV (179%)"}, "desorption_barrier_of_the_by_product_eV": {"r²SCAN+rVV10": 0.39, "rev-vdW-DF2": 0.27, "optB88-vdW": 0.36, "HSE06-D3(BJ)": 0.33, "spread": "0.12 eV (31%)"}, "vibrations": "calculated and from the clean face and estimated", "log10_prefactor_per_second_at_400_C": 13.2}, "notes_on_the_results": {"doubts": ["D3's coefficients for Mo switch near these structures, by a step of about 0.11 eV for each such atom, so HSE06-D3(BJ)'s values are less sure."]}}}, "run_times": {"about": "Measured hours of all the calculations that this pair draws on, most of which other records share. A card is a GPU.", "programs": ["dft", "dft", "PET-MAD-S 1.6.0", "simple-dftd3 1.7"], "r²SCAN+rVV10": {"core_hours": 1792.1}, "rev-vdW-DF2": {"core_hours": 165.96}, "optB88-vdW": {"core_hours": 143.92}, "HSE06-D3(BJ)": {"core_hours": 186.22, "card_hours": 0.01}, "ωB97M-V": {"core_hours": 286.75, "card_hours": 0.01}, "searches, and other runs": {"core_hours": 635.41, "card_hours": 0.25}}}